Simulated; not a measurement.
{"formula": "Cs2Lu7CCl18", "space_group": "R-3", "property": "magnetic ground state among collinear orders", "method": {"name": "r²SCAN+rVV10", "program": "dft", "known_error": "On oxides and halides that come out as metals without a U in our tests, it told rightly whether a magnet has a net moment or is an antiferromagnet in 25 of 44, and gave moments to 32 of 38 that have no magnetic order. Its competing phases and elements may have used any of our builds. Put on one zero, their energies agreed within 0.13 meV per atom in nine of ten, but about one magnetic run in fifty ended in another state."}, "notes": ["The moments are spins alone, and a site's is that within a sphere whose radius is about 0.4 of its atom's shortest bond.", "A label such as Lu2 counts that element's sites, in the structure's order.", "The polarisation is averaged over about 0.1 eV.", "Without a U, r²SCAN+rVV10 can turn an insulating oxide or halide with moments into a metal.", "r²SCAN+rVV10 can give a metal moments that are too large, or that the real one lacks, and can choose the wrong order."], "caution": "Some of these results are doubtful; see the notes after them.", "structure": {"cell": {"a": 9.684, "c": 26.853}, "sites": [["Cs", "6c", 0, 0, 0.2779], ["Lu", "3a", 0, 0, 0], ["Lu", "18f", 0.055, 0.232, 0.5521], ["C", "3b", 0, 0, 0.5], ["Cl", "18f", 0.0431, 0.2374, 0.9446], ["Cl", "18f", 0.0422, 0.2376, 0.1687], ["Cl", "18f", 0.0548, 0.2378, 0.3883]], "relaxed_in": "r²SCAN+rVV10", "starting_structure": "a calculated one from the Materials Project"}, "values": {"magnetic_order": "ferromagnetic", "kind_of_order_is_decided_in_this_method": false, "net_moment_μB_per_formula_unit": 1.0, "magnetisation_T": 0.016, "site_moments_μB": {"Lu2": 0.05, "C": -0.04}, "spin_polarisation_at_fermi_level_percent": 99, "whole_band_gap_of_the_insulating_spin_eV": 3.32, "list_of_orders": [{"order": "parallel spins", "energy_meV_per_magnetic_atom": 0}, {"order": "no moments", "energy_meV_per_magnetic_atom": 8.6}]}, "ground_state": {"method": "r²SCAN+rVV10", "program": "dft", "energy_above_hull_meV_per_atom": 0}, "notes_on_the_results": {"notes": ["By their coarse meshes of k-points, the list's energies can be several meV off.", "The magnetic order is undecided, since a rougher run with opposed spins, which are slight within the atomic spheres, ended near or below parallel spins and wasn't followed up. The values are for the lowest of the other states.", "No state is clearly lower than this one, of those found from eight collinear starts. The list's distances and energies, per magnetic atom, are from rougher runs with fewer k-points, on the structure relaxed from parallel spins. With the full k-points, and relaxed only where that promised a gain, the best other state lies 8.6 meV per magnetic atom higher. One rougher run, whose opposed spins are slight within the atomic spheres, ended 0.6 meV per magnetic atom above parallel spins, and isn't counted among the other states. So parallel spins may lead by less or not at all. The atoms that count as magnetic here are 6/7 of the Lu.", "The ground state's Fermi level lies less than 0.1 eV above a gap of about 3.1 eV, with 1 electron between them for every 28 atoms. A functional without exact exchange, or a high symmetry, can spread out a carrier that the real crystal traps. It is a half-metal, with its gap in the minority spin."]}}